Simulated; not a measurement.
{"formula": "C12H22N6O10", "space_group": "P-1", "property": "spin–orbit splittings at the band edges", "method": {"name": "r²SCAN with spin–orbit coupling", "program": "dft", "known_error": "In our tests on 11 semiconductors with no atom heavier than tellurium, r²SCAN's split-off energies were typically 5% under the measured ones (in Carrier and Wei, arXiv:cond-mat/0403409), while its gaps are usually too narrow, and its spin splittings have had only one test against measurement (Sakano et al., arXiv:1205.3005)."}, "notes": ["The bands, and so the gap, were made self-consistent with spin–orbit coupling, with no atom moved.", "The crystal has an inversion, which with time reversal keeps every level twofold, so no band's spins are split.", "Coordinates of k are in the reciprocal axes of the conventional cell.", "The remaining notes are on the crystal's structure and ground state.", "In a crystal of molecules, the gap in r²SCAN+rVV10 was typically 35 to 45% narrower than by G₀W₀ in our tests."], "values": {"r²SCAN_gap_without_the_coupling_eV": 2.9, "r²SCAN_gap_with_the_coupling_eV": 2.9, "valence_top_at": "near k = (0.12, 0.04, 0.08)", "conduction_bottom_at": "zone-boundary point k = (0, 0.5, 0)", "valence_spin_splitting_meV": 0, "valence_spin_splitting_coefficient_α_eV_Å": 0, "conduction_spin_splitting_meV": 0, "conduction_spin_splitting_coefficient_α_eV_Å": 0}, "structure": {"cell": {"a": 6.081, "b": 7.124, "c": 10.116, "alpha": 97.91, "beta": 96.54, "gamma": 90.49}, "sites": [["C", "2i", 0.0352, 0.1141, 0.1306], ["C", "2i", 0.1932, 0.966, 0.9299], ["C", "2i", 0.2553, 0.6706, 0.4811], ["C", "2i", 0.3841, 0.2465, 0.6287], ["C", "2i", 0.427, 0.6737, 0.2929], ["C", "2i", 0.444, 0.7496, 0.5601], ["H", "2i", 0.02, 0.6005, 0.2159], ["H", "2i", 0.0201, 0.2548, 0.1866], ["H", "2i", 0.0826, 0.3257, 0.9188], ["H", "2i", 0.1082, 0.6406, 0.5268], ["H", "2i", 0.1459, 0.0965, 0.4051], ["H", "2i", 0.2379, 0.2105, 0.6728], ["H", "2i", 0.2841, 1.0068, 0.8507], ["H", "2i", 0.2805, 0.5819, 0.8797], ["H", "2i", 0.323, 0.1943, 0.0632], ["H", "2i", 0.419, 0.6462, 0.1843], ["H", "2i", 0.4497, 0.78, 0.6686], ["O", "2i", 0.0221, 0.0278, 0.3425], ["O", "2i", 0.0967, 0.4227, 0.8608], ["O", "2i", 0.1357, 0.9936, 0.2225], ["O", "2i", 0.3192, 0.8242, 0.9922], ["O", "2i", 0.3899, 0.6901, 0.8843], ["N", "2i", 0.1754, 0.1266, 0.0284], ["N", "2i", 0.2467, 0.632, 0.3478], ["N", "2i", 0.3759, 0.209, 0.4954]], "relaxed_in": "r²SCAN+rVV10", "starting_structure": "a measured one from the Crystallography Open Database"}, "ground_state": {"method": "r²SCAN+rVV10", "program": "dft", "energy_above_hull_meV_per_atom": 449, "magnetic_order": "none"}, "notes_on_the_results": {"notes": ["Without the coupling, neither edge is a threefold level that lies clear of the other bands, so no split-off energy is given.", "The remaining notes are on the crystal's structure and ground state.", "Its volume ends 6% smaller than in the measured structure from which it began. The calculation leaves out thermal and zero-point expansion."]}, "run_times": {"this_property": ["r²SCAN single point, 2 runs (50 atoms): 6 s (24 k-points) and 38 s (96 k-points) on 16 vCPUs (Intel Xeon).", "r²SCAN single point with band energies, 2 runs (50 atoms, 24 k-points): 28 s (bands at 46 k-points) and 29 s (bands at 113 k-points) on 16 vCPUs (Intel Xeon).", "r²SCAN+SOC single point with band energies (50 atoms, 24 k-points, with a search for the band edges over many further k-points): 27 s on 16 vCPUs (Intel Xeon).", "Together these used 34 vCPU-minutes."]}}